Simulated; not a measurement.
{"formula": "NiPt6Zn5", "space_group": "Immm", "property": "Bader charges", "method": {"name": "r²SCAN, with Bader's analysis of the density", "program": "our DFT code", "known_error": "In our tests on over 100 crystals, our DFT code's and VASP's mean charges of an element differed by 0.01 e in the median, and by about 0.3 e at most, in perchlorates, where our DFT code's match a calculation with all the electrons."}, "notes": ["A Bader charge is not an oxidation state: in a salt it's usually smaller, and in an alloy it also counts how the atoms share the space.", "Our own script averages the atoms' charges, and gives any maximum of the density on a bond between two like atoms of a non-metal or metalloid to those atoms.", "Electrons between the atoms, as in an electride, count as an atom's unless the density has a maximum there.", "The values leave out spin–orbit coupling.", "The remaining notes are on the crystal's structure and ground state.", "A non-collinear magnetic order, of which none was calculated, may be lower.", "r²SCAN can give a metal moments that are too large, or that the real one lacks, and can choose the wrong order."], "caution": "The crystal's structure or ground state is in some doubt; see the notes after the results.", "values": {"mean_charges_e": {"Ni": 0.4, "Pt": -0.63, "Zn": 0.67}, "mean_basin_volumes_Å3": {"Ni": 10.3, "Pt": 17.9, "Zn": 10.0}}, "structure": {"cell": {"a": 4.009, "b": 6.98, "c": 11.996}, "sites": [["Ni", "2a", 0, 0, 0], ["Pt", "4h", 0, 0.2508, 0.5], ["Pt", "8l", 0, 0.2492, 0.1664], ["Zn", "2d", 0.5, 0, 0.5], ["Zn", "4i", 0, 0, 0.3336], ["Zn", "4j", 0.5, 0, 0.1627]], "relaxed_in": "r²SCAN", "starting_structure": "a calculated one from the Alexandria database"}, "ground_state": {"method": "r²SCAN", "program": "our DFT code", "energy_above_hull_meV_per_atom": 6, "magnetic_order": "antiferromagnetic", "kind_of_order_is_decided_in_this_method": false}, "notes_on_the_results": {"notes": ["The remaining notes are on the crystal's structure and ground state.", "The magnetic order is undecided, since the lowest states are too close to rank with confidence."]}, "run_times": {"this_property": ["Our DFT code, r²SCAN single point with Bader charges (24 atoms, 288 k-points, spin-polarised): 3.8 min on 16 vCPUs (AMD EPYC)."]}}